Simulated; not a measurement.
{"series": "A free film of a compound in the phase cubic (Fm-3m) with (111) faces, 5 layers of cations thick, at +1.5% biaxial strain, bare", "what_changes": "the compound", "about": "These values are gathered from the members' own records, and the series may have further members that aren't given here. A pair of members is compared in the methods that have both. The methods disagree on it if two put it in opposite orders, each by more than any stated margin, and it's otherwise too close to tell if one is within that margin. Signs are counted likewise. A percentage is null where the mean size is within the margin. Agreement between methods doesn't show that they're right.", "quantities": [{"quantity": "the mean surface energy of its two faces, in J/m²", "methods_and_checks": ["Single points, in VASP unless another code is named, on r²SCAN+rVV10 structures that the learned potential PET-MAD searched, at 0 K with static nuclei. One-shot HSE06 is HSE06's energy and levels on r²SCAN+rVV10's orbitals, without self-consistency. r²SCAN+rVV10's bare surface energies, as means over Wulff shapes, against 17 measured on oxides, nearly all by calorimetry on powders: 28% off on average (our mark is 25%), and 7 are too large in size; the changes between them are 79% off (mark 50%), and 37 of 49 go the right way. This missed our marks. The measurements disagree too: monoclinic ZrO2 has 3.45 J/m² by its heat of solution (Radha et al., 2009), and 1.93 by that of adsorbing water (Drazin and Castro, 2015). r²SCAN+rVV10's shifts of the outer atoms, against 18 from diffraction on TiO2, Al2O3, MgO and ZnO: 64% off on average (our mark is 40%), and 12 are too large in size; 16 of 18 have the right sign. This missed our marks. A search with twice the effort, from another seed, found a lower form, by over 0.02 J/m², in 0 of 40 bare films that keep their phase. The largest gain was 0.00 J/m², or 0% of their mean surface energy. The records give the forms so found, but a film with no such start may have missed as much."], "members": [{"member": "HfO2", "note": "It keeps its phase only while its symmetry is held.", "r²SCAN+rVV10": 1.482, "r²SCAN": 1.231, "PBEsol": 1.177, "LDA": 1.428, "one-shot HSE06": 1.123}, {"member": "ZrO2", "note": "It keeps its phase only while its symmetry is held.", "r²SCAN+rVV10": 1.396, "r²SCAN": 1.163, "PBEsol": 1.145, "LDA": 1.39, "one-shot HSE06": 1.104}], "agreement": {"margin": 0.02, "all methods": {"on_each_member's_sign": {"agree": 2, "disagree": 0}, "on_each_pair's_order": {"agree": 0, "disagree": 0, "too_close_to_tell": 1}}, "r²SCAN against r²SCAN+rVV10": {"on_each_member's_sign": {"agree": 2, "disagree": 0}, "on_each_pair's_order": {"agree": 1, "disagree": 0}, "mean_difference": -0.242, "mean_absolute_difference_as_percent_of_the_mean_size": 16.8, "mean_absolute_difference_in_changes_between_members_as_percent_of_their_mean_size": 20.9}, "PBEsol against r²SCAN+rVV10": {"on_each_member's_sign": {"agree": 2, "disagree": 0}, "on_each_pair's_order": {"agree": 1, "disagree": 0}, "mean_difference": -0.278, "mean_absolute_difference_as_percent_of_the_mean_size": 19.3, "mean_absolute_difference_in_changes_between_members_as_percent_of_their_mean_size": 62.8}, "LDA against r²SCAN+rVV10": {"on_each_member's_sign": {"agree": 2, "disagree": 0}, "on_each_pair's_order": {"agree": 1, "disagree": 0}, "mean_difference": -0.03, "mean_absolute_difference_as_percent_of_the_mean_size": 2.1, "mean_absolute_difference_in_changes_between_members_as_percent_of_their_mean_size": 55.8}, "one-shot HSE06 against r²SCAN+rVV10": {"on_each_member's_sign": {"agree": 2, "disagree": 0}, "on_each_pair's_order": {"agree": 0, "disagree": 0, "too_close_to_tell": 1}, "mean_difference": -0.325, "mean_absolute_difference_as_percent_of_the_mean_size": 22.6, "mean_absolute_difference_in_changes_between_members_as_percent_of_their_mean_size": 77.9}}}, {"quantity": "the film's energy over the compound's usual crystal, in meV per cation", "methods_and_checks": ["Single points, in VASP unless another code is named, on r²SCAN+rVV10 structures that the learned potential PET-MAD searched, at 0 K with static nuclei. One-shot HSE06 is HSE06's energy and levels on r²SCAN+rVV10's orbitals, without self-consistency. r²SCAN+rVV10's bare surface energies, as means over Wulff shapes, against 17 measured on oxides, nearly all by calorimetry on powders: 28% off on average (our mark is 25%), and 7 are too large in size; the changes between them are 79% off (mark 50%), and 37 of 49 go the right way. This missed our marks. The measurements disagree too: monoclinic ZrO2 has 3.45 J/m² by its heat of solution (Radha et al., 2009), and 1.93 by that of adsorbing water (Drazin and Castro, 2015). r²SCAN+rVV10's shifts of the outer atoms, against 18 from diffraction on TiO2, Al2O3, MgO and ZnO: 64% off on average (our mark is 40%), and 12 are too large in size; 16 of 18 have the right sign. This missed our marks. A search with twice the effort, from another seed, found a lower form, by over 0.02 J/m², in 0 of 40 bare films that keep their phase. The largest gain was 0.00 J/m², or 0% of their mean surface energy. The records give the forms so found, but a film with no such start may have missed as much."], "members": [{"member": "HfO2", "note": "It keeps its phase only while its symmetry is held.", "r²SCAN+rVV10": 637.3, "r²SCAN": 592.3, "PBEsol": 550.2, "LDA": 598.7, "one-shot HSE06": 570.3}, {"member": "ZrO2", "note": "It keeps its phase only while its symmetry is held.", "r²SCAN+rVV10": 553.2, "r²SCAN": 512.3, "PBEsol": 490.6, "LDA": 526.0, "one-shot HSE06": 509.9}], "agreement": {"margin": 3.0, "all methods": {"on_each_member's_sign": {"agree": 2, "disagree": 0}, "on_each_pair's_order": {"agree": 1, "disagree": 0}}, "r²SCAN against r²SCAN+rVV10": {"on_each_member's_sign": {"agree": 2, "disagree": 0}, "on_each_pair's_order": {"agree": 1, "disagree": 0}, "mean_difference": -43.0, "mean_absolute_difference_as_percent_of_the_mean_size": 7.2, "mean_absolute_difference_in_changes_between_members_as_percent_of_their_mean_size": 4.9}, "PBEsol against r²SCAN+rVV10": {"on_each_member's_sign": {"agree": 2, "disagree": 0}, "on_each_pair's_order": {"agree": 1, "disagree": 0}, "mean_difference": -74.8, "mean_absolute_difference_as_percent_of_the_mean_size": 12.6, "mean_absolute_difference_in_changes_between_members_as_percent_of_their_mean_size": 29.1}, "LDA against r²SCAN+rVV10": {"on_each_member's_sign": {"agree": 2, "disagree": 0}, "on_each_pair's_order": {"agree": 1, "disagree": 0}, "mean_difference": -32.9, "mean_absolute_difference_as_percent_of_the_mean_size": 5.5, "mean_absolute_difference_in_changes_between_members_as_percent_of_their_mean_size": 13.6}, "one-shot HSE06 against r²SCAN+rVV10": {"on_each_member's_sign": {"agree": 2, "disagree": 0}, "on_each_pair's_order": {"agree": 1, "disagree": 0}, "mean_difference": -55.2, "mean_absolute_difference_as_percent_of_the_mean_size": 9.3, "mean_absolute_difference_in_changes_between_members_as_percent_of_their_mean_size": 28.2}}}, {"quantity": "the film's gap, in eV", "methods_and_checks": ["Single points, in VASP unless another code is named, on r²SCAN+rVV10 structures that the learned potential PET-MAD searched, at 0 K with static nuclei. One-shot HSE06 is HSE06's energy and levels on r²SCAN+rVV10's orbitals, without self-consistency. The crystals' ionisation energies in HSE06, one-shot or self-consistent, against 9 from photoemission on oxides and GaN: 7% off on average (our mark is 10%), and 3 are too large in size; the changes between them are 71% off (mark 50%), and 24 of 27 go the right way. This missed our marks. A search with twice the effort, from another seed, found a lower form, by over 0.02 J/m², in 0 of 40 bare films that keep their phase. The largest gain was 0.00 J/m², or 0% of their mean surface energy. The records give the forms so found, but a film with no such start may have missed as much. One-shot gaps are wider than self-consistent ones by 10% in TiO2, 32% in CeO2, and within 5% of them in our other compounds that had both."], "members": [{"member": "HfO2", "note": "It keeps its phase only while its symmetry is held.", "r²SCAN+rVV10": 4.45, "one-shot HSE06": 5.62}, {"member": "ZrO2", "note": "It keeps its phase only while its symmetry is held.", "r²SCAN+rVV10": 3.99, "one-shot HSE06": 5.19}], "agreement": {"margin": 0.05, "one-shot HSE06 against r²SCAN+rVV10": {"on_each_member's_sign": {"agree": 2, "disagree": 0}, "on_each_pair's_order": {"agree": 1, "disagree": 0}, "mean_difference": 1.19, "mean_absolute_difference_as_percent_of_the_mean_size": 28.1, "mean_absolute_difference_in_changes_between_members_as_percent_of_their_mean_size": 6.5}}}, {"quantity": "the crystal's ionisation energy through the film's faces, as their mean, in eV", "methods_and_checks": ["Single points, in VASP unless another code is named, on r²SCAN+rVV10 structures that the learned potential PET-MAD searched, at 0 K with static nuclei. One-shot HSE06 is HSE06's energy and levels on r²SCAN+rVV10's orbitals, without self-consistency. The crystals' ionisation energies in HSE06, one-shot or self-consistent, against 9 from photoemission on oxides and GaN: 7% off on average (our mark is 10%), and 3 are too large in size; the changes between them are 71% off (mark 50%), and 24 of 27 go the right way. This missed our marks. A search with twice the effort, from another seed, found a lower form, by over 0.02 J/m², in 0 of 40 bare films that keep their phase. The largest gain was 0.00 J/m², or 0% of their mean surface energy. The records give the forms so found, but a film with no such start may have missed as much. One-shot gaps are wider than self-consistent ones by 10% in TiO2, 32% in CeO2, and within 5% of them in our other compounds that had both."], "members": [{"member": "HfO2", "note": "It keeps its phase only while its symmetry is held.", "r²SCAN+rVV10": 7.07, "one-shot HSE06": 7.76}, {"member": "ZrO2", "note": "It keeps its phase only while its symmetry is held.", "r²SCAN+rVV10": 7.05, "one-shot HSE06": 7.75}], "agreement": {"margin": 0.05, "one-shot HSE06 against r²SCAN+rVV10": {"on_each_member's_sign": {"agree": 2, "disagree": 0}, "on_each_pair's_order": {"agree": 0, "disagree": 0, "too_close_to_tell": 1}, "mean_difference": 0.695, "mean_absolute_difference_as_percent_of_the_mean_size": 9.8, "mean_absolute_difference_in_changes_between_members_as_percent_of_their_mean_size": null}}}, {"quantity": "the mean surface stress, in N/m", "methods_and_checks": ["Single points, in VASP unless another code is named, on r²SCAN+rVV10 structures that the learned potential PET-MAD searched, at 0 K with static nuclei. One-shot HSE06 is HSE06's energy and levels on r²SCAN+rVV10's orbitals, without self-consistency. It hasn't been checked against measurements. A search with twice the effort, from another seed, found a lower form, by over 0.02 J/m², in 0 of 40 bare films that keep their phase. The largest gain was 0.00 J/m², or 0% of their mean surface energy. The records give the forms so found, but a film with no such start may have missed as much."], "members": [{"member": "HfO2", "note": "It keeps its phase only while its symmetry is held.", "r²SCAN+rVV10": 6.03}, {"member": "ZrO2", "note": "It keeps its phase only while its symmetry is held.", "r²SCAN+rVV10": 5.54}]}]}